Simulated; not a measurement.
{"step": "SiH4* + Cl* → SiH3* + HCl*", "covered_by": "Cl*, 8 in the cell, or 7.8 a nm²", "face": "Ir(111)", "about": "Part of a network of reactions for the thermal atomic layer deposition of Ir on itself. The slab was cut from the crystal at rev-vdW-DF2's lattice (a = 3.859 Å), and is 11.1 Å thick, with its lowest 67% of atoms held. In rev-vdW-DF2's tests of this slab with Cl, CO and an adatom, a finer k-mesh than the energies' moved an energy of adsorption by up to 0.02 eV (1.0%), a wider cell (where the site was the same) by 0.05 eV (2.3%), and more held layers by 0.06 eV (2.9%), where the percentages are of those energies' mean size.", "method": "Plane-wave PAW DFT in our DFT code. rev-vdW-DF2 made the structures and vibrations, from starts that learned potentials proposed, and r²SCAN+rVV10, optB88-vdW and RPBE are single points on those structures. optB88-vdW is close kin to rev-vdW-DF2, so their agreement shows little. RPBE has no dispersion, so it binds large fragments too weakly, to the slab and to each other. A star marks what is adsorbed. Energies are electronic, with no zero-point energy unless they say so. PET-MAD ran with D3 dispersion. The slab is Ir96, with its lowest 64 atoms held, in a cell of 1.03 nm² by 27.5 Å, with a dipole correction. Its k-mesh is 2×2 shifted for structures and 3×3 shifted for energies, which are extrapolated from a Gaussian smearing of 0.2 eV. Each energy had a search for lower electronic states. rev-vdW-DF2's also tested for a magnet, and the other methods have spin only where it found one. In a bond or a structure the slab's atoms are marked (s) and the layer's (l), and z is from the slab's highest atom under the layer alone. Atoms count as bonded within 1.22 times the sum of their covalent radii plus 0.1 Å, and hollows of different stacking aren't told apart. Wavenumbers are with the slab held still, so by the reduced mass the stretch of a bond to one of its atoms is too low, by up to about half where that atom is much the lighter. The layer is held still too, so the stretch of a heavy atom's bond to one of its light atoms can be several times too low. The layer's copies are spectators, and whatever the equation names is added to them. Every structure has that same count, which stay whole on the slab but are arranged anew, and its energy is taken against the layer alone, as its own search arranged it, which needn't be the lowest way. What is added can squeeze the spectators into the rest of a small cell, which can cost more than on a wide face at this coverage. Only a metal atom that is added, bare or in a complex, may bond to spectators, and not if one of its ligands is their like. Any other bond to one counts as another species, and so as another step. Whether such a layer would form, or last at a process's temperature, isn't tested here. Each reactant and product is at its lowest found, in a cell of its own with the whole layer. But SiH4* was sought by landing the free molecule, so a lower form may lie behind a barrier. A path may pass through such a form, and the values still count from the given one.", "the_layer_alone_in_rev-vdW-DF2": {"copies_by_their_bonds": {"Cl to 1 Ir": 4, "Cl to 3 Ir": 4}}, "search": "The learned potential PET-MAD began 36 scans and 80 guesses with the bonds half made, tried tops in 32 further arrangements of the spectators, and refined the lowest. DFT tried 1 of its lowest paths, and a lower one may exist. Moves between sites, of the spectators too, are taken to be faster than the step.", "known_errors": ["Against 15 barriers of small molecules on Ru, Rh, Ir and NiAl, derived from measurements (three are those of functionals that match molecular beams, one of them RPBE), the mean absolute error was 0.41 eV (46% of the mean size) in rev-vdW-DF2, 0.50 (55%) in r²SCAN+rVV10, 0.35 (39%) in optB88-vdW and 0.16 (18%) in RPBE. On average rev-vdW-DF2 put the 7 from the gas 0.56 eV (77%) too low, the 5 splittings on the surface 0.29 eV (31%) too low and the 3 recombinations 0.28 eV (22%) too high. In rev-vdW-DF2, 29 differences between them of over 0.2 eV (0.87 on average) were 58% off, and 86% had the right sign. So rev-vdW-DF2 missed our pass mark (0.2 eV and 25%, with differences under 50% off and 85% right in sign). RPBE met it. Trends between faces are barely tested. No measured case had a halogen, a precursor or a large ligand, or was on Mo or a silicide.", "That check is of clean faces. Among spectators only two values were checked, water's binding among O on Ru and CO's barrier to burning among O on Rh (with 0.44 of a layer, against the measured 0.5), and the mean absolute error was 0.18 eV (20% of the mean size) in rev-vdW-DF2, 0.33 (37%) in r²SCAN+rVV10, 0.18 (21%) in optB88-vdW and 0.27 (30%) in RPBE. These are too few for a pass.", "A lower arrangement may exist. A fragment that is no step's reactant has seldom had such a start.", "Of 161 random states and tops on covered faces, a search twice as long from another seed found one lower by over 0.1 eV for 29 (18%), by 1.12 eV at most, and only a higher one for 25. It found one for 1 of the 2 that had none.", "In 14 random cases with no spin in the narrower cells, VASP's r²SCAN+rVV10 gave the saddles' heights over their two ends within 0.008 eV of this program's on average (1.0% of their mean size), and 0.04 eV at worst."], "outcome": "On the lowest proposed path DFT couldn't converge this step's saddle, so the barrier is only an estimate, which may be too high or too low. The top is no stationary point: DFT relaxed it with its reacting coordinates held where PET-MAD's path was highest, and with springs on any other bond within the adsorbate that was about to part. ", "reaction_energy_eV": {"covered": {"rev-vdW-DF2": -1.37, "r²SCAN+rVV10": -1.62, "optB88-vdW": -1.11, "RPBE": -1.13, "range": "0.51 eV, 39% of their mean size (0.51 eV without RPBE)", "signs": "agree"}}, "in_rev-vdW-DF2": {"apart": {"SiH4*": "it lies clear of the slab", "Cl*": "Cl to 2 Ir", "HCl*": "it lies clear of the slab", "SiH3*": "Si to 3 Ir; H to 1 Ir (×2)"}, "at_the_top": {"bonds_to_the_slab_Å": {"Si1–Ir(s)": [2.32, 2.38, 2.43], "H3–Ir(s)": [1.65], "H5–Ir(s)": [1.66], "Cl6–Ir(s)": [2.42]}, "own_bonds_Å": {"Si1–H3": 1.77, "Si1–H4": 1.48, "Si1–H5": 1.77, "H2–Cl6": 1.48}, "bader_charge_e": 1.03, "bader_charges_e": {"Si1": 2.11, "H2": 0.23, "H3": -0.26, "H4": -0.57, "H5": -0.24, "Cl6": -0.25}, "work_function_eV": {"the_layer_alone": 6.01, "with_it": 5.81}, "wavenumbers_cm-1": "494i 174 181 189 237 277 376 461 479 551 592 632 933 971 1069 1888 1905 2198", "to_the_nearest_spectators_Å": ["H3–Cl(l) 2.97", "Si1–Cl(l) 2.98", "Cl6–Cl(l) 3.00"]}}, "notes": ["HCl* is bound differently on the clean face (Cl to 1 Ir), so the two faces' values are of unlike states.", "Where a top lies below the reactants or the products, the barrier is only the rise to the higher of those."], "doubts": ["Some of these results are doubtful; see the notes after them."], "notes_on_the_results": {"doubts": ["SiH4* has a pose 1.08 eV lower in rev-vdW-DF2 that counts as broken, though its Si–H distance is only 1.98 Å, so its energy depends on where a bond is taken to end.", "In rev-vdW-DF2 5 of 7 starts of SiH4* didn't stay as they were. The lowest of those became SiH* + 3 H*, 1.34 eV below the given state, which may be short-lived.", "On PET-MAD 9 of 56 starts of SiH4* broke up, so it may split where it reaches the slab, as most of those starts put it in a ready hole in the layer. Its state is only the lowest that stayed whole.", "SiH3* is 0.22 eV higher in rev-vdW-DF2 in the lowest pose found with no bond past the usual limit.", "In rev-vdW-DF2 1 of 5 starts of SiH3* didn't stay as they were. The lowest of those became SiH2* + H*, 0.17 eV below the given state, which may be short-lived."]}, "run_times": ["a search for a fragment's layers with the learned potential PET-MAD (112 atoms): 2,053 s on 16 vCPUs (AMD EPYC).", "anneals by molecular dynamics, and relaxations with a learned potential, and not DFT (104 atoms): 101 s on one shared H100.", "relaxations with a learned potential, and not DFT (104 atoms): 1 s on one shared H100.", "rev-vdW-DF2 relaxation of a slab in our DFT code, 5 runs (104 atoms): 65 to 366 s each on 16 vCPUs (AMD EPYC, Intel Xeon).", "rev-vdW-DF2 single point on a slab in our DFT code, with a search for lower electronic states, 3 runs (104 to 110 atoms): 75 to 632 s each on 16 vCPUs (AMD EPYC).", "a search for a fragment's poses with the learned potential PET-MAD (101 atoms): 198 s on 16 vCPUs (AMD EPYC).", "a search for a fragment's poses among spectators with the learned potential PET-MAD (109 atoms): 1,240 s on 16 vCPUs (Intel Xeon).", "a search for a step's saddles with the learned potential PET-MAD (110 atoms): 7,108 s on 16 vCPUs (Intel Xeon).", "rev-vdW-DF2 search for a saddle and its ends in our DFT code, with the learned potential PET-MAD choosing the steps (110 atoms): 2,338 s on 16 vCPUs (Intel Xeon).", "r²SCAN+rVV10 single point on a slab in our DFT code, with a search for lower electronic states, 2 runs (104 to 110 atoms): 242 to 560 s each on 16 vCPUs (AMD EPYC, Intel Xeon).", "optB88-vdW single point on a slab in our DFT code, with a search for lower electronic states, 2 runs (104 to 110 atoms): 56 to 115 s each on 16 vCPUs (AMD EPYC, Intel Xeon).", "RPBE single point on a slab in our DFT code, with a search for lower electronic states, 2 runs (104 to 110 atoms): 54 to 60 s each on 16 vCPUs (AMD EPYC).", "rev-vdW-DF2 force constants of an adsorbate by finite differences in our DFT code (110 atoms): 962 s on 16 vCPUs (Intel Xeon)."]}